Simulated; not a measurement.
{"formula": "Cd2Sn2Sb3P", "space_group": "C2", "property": "Raman spectrum", "method": {"name": "harmonic modes at Γ, from force constants by displacements in r²SCAN+rVV10, and Born charges and Raman tensors by perturbation theory in r²SCAN, with Placzek's formula for a powder's areas at 532 nm and 300 K, off resonance", "program": "The DFT code, with our own scripts for the modes, their symmetries and their areas", "known_error": "In our tests on 40 insulators, half of 110 measured Raman lines were met within 1.4%, and nine in ten within 7%."}, "notes": ["Those differ slightly, which adds to the error of any difference between the runs, and can by itself fail a check.", "Strongest means of largest area. Widths aren't calculated, and a narrow line may stand taller.", "Only a few kinds of bond are examined in naming a mode's motion, so it may also stretch others.", "Stability away from Γ wasn't calculated."], "caution": "Some of these results are doubtful; see the notes after them.", "structure": {"cell": {"a": 13.976, "b": 6.402, "c": 6.34, "beta": 116.14}, "sites": [["Cd", "4c", 0.1145, 0, 0.841], ["Sn", "4c", 0.121, 0.4638, 0.3845], ["Sb", "2a", 0, 0.7268, 0], ["Sb", "4c", 0.2497, 0.7253, 0.758], ["P", "2b", 0, 0.2407, 0.5]], "relaxed_in": "r²SCAN+rVV10", "starting_structure": "a calculated one from the Open Quantum Materials Database"}, "values": {"lines_allowed_by_symmetry": 21, "strongest_line_cm-1": null, "strongest_line_percent_of_area": null, "strongest_line_efficiency_1e-9_per_cm_per_sr": null, "total_efficiency_1e-9_per_cm_per_sr": null, "lines": [{"frequency_cm-1": 36, "symmetry": "B", "area_percent_of_strongest": null, "kinetic_energy_and_motion": "Cd 48%, Sb 36%"}, {"frequency_cm-1": 37, "symmetry": "A", "area_percent_of_strongest": null, "kinetic_energy_and_motion": "Cd 49%, Sb 34%"}, {"frequency_cm-1": 56, "symmetry": "B", "area_percent_of_strongest": null, "kinetic_energy_and_motion": "Cd 42%, Sb 28%, Sn 26%"}, {"frequency_cm-1": 58, "symmetry": "A", "area_percent_of_strongest": null, "kinetic_energy_and_motion": "Cd 42%, Sb 32%, Sn 24%"}, {"frequency_cm-1": 63, "symmetry": "A", "area_percent_of_strongest": null, "kinetic_energy_and_motion": "Sb 39%, Sn 31%, Cd 27%"}, {"frequency_cm-1": 66, "symmetry": "B", "area_percent_of_strongest": null, "kinetic_energy_and_motion": "Sn 47%, Sb 30%, Cd 17%"}, {"frequency_cm-1": 123, "symmetry": "B", "area_percent_of_strongest": null, "kinetic_energy_and_motion": "Cd 68%, Sn 23%"}, {"frequency_cm-1": 126, "symmetry": "A", "area_percent_of_strongest": null, "kinetic_energy_and_motion": "Cd 60%, Sn 29%"}, {"frequency_cm-1": 144, "symmetry": "A", "area_percent_of_strongest": null, "kinetic_energy_and_motion": "Sb 63%, Cd 29%"}, {"frequency_cm-1": 144, "symmetry": "B", "area_percent_of_strongest": null, "kinetic_energy_and_motion": "Sb 74%, Cd 22%"}, {"frequency_cm-1": 152, "symmetry": "B", "area_percent_of_strongest": null, "kinetic_energy_and_motion": "Sb 73%"}, {"frequency_cm-1": 155, "symmetry": "A", "area_percent_of_strongest": null, "kinetic_energy_and_motion": "Sn 57%, Sb 22%, Cd 18%"}, {"frequency_cm-1": 160, "symmetry": "B", "area_percent_of_strongest": null, "kinetic_energy_and_motion": "Sb 67%, Cd 24%"}, {"frequency_cm-1": 161, "symmetry": "A", "area_percent_of_strongest": null, "kinetic_energy_and_motion": "Sb 58%, Cd 41%"}, {"frequency_cm-1": 177, "symmetry": "A", "area_percent_of_strongest": null, "kinetic_energy_and_motion": "Sb 49%, Sn 48%"}, {"frequency_cm-1": 181, "symmetry": "B", "area_percent_of_strongest": null, "kinetic_energy_and_motion": "Sb 52%, Sn 47%"}, {"frequency_cm-1": 184, "symmetry": "B", "area_percent_of_strongest": null, "kinetic_energy_and_motion": "Sn 53%, Sb 44%"}, {"frequency_cm-1": 189, "symmetry": "A", "area_percent_of_strongest": null, "kinetic_energy_and_motion": "Sn 53%, Sb 47%"}, {"frequency_cm-1": 279, "symmetry": "B", "area_percent_of_strongest": null, "kinetic_energy_and_motion": "P 88%; stretches Cd–P"}, {"frequency_cm-1": 297, "symmetry": "A", "area_percent_of_strongest": null, "kinetic_energy_and_motion": "P 87%; stretches Cd–P and Sn–P"}, {"frequency_cm-1": 309, "symmetry": "B", "area_percent_of_strongest": null, "kinetic_energy_and_motion": "P 87%; stretches Sn–P"}], "optical_modes_by_where_symmetry_allows_them": {"Raman and infrared": "10A + 11B"}, "mean_electronic_permittivity": null}, "ground_state": {"method": "r²SCAN+rVV10", "program": "dft", "energy_above_hull_meV_per_atom": 17, "magnetic_order": "none"}, "notes_on_the_results": {"notes": ["In r²SCAN+rVV10 the crystal has almost no gap, so any laser would be in resonance.", "In r²SCAN+rVV10 the gap is only 0.08 eV, under our limit of 0.1 eV, below which the response to a field may not be converged.", "In r²SCAN+rVV10 the least direct gap is only 0.08 eV, under our limit of 0.7 eV, below which a response of third order depends strongly on the gap, and may not be converged. So the lines' areas, the permittivity and any longitudinal frequency are unsettled, and nothing that rests on them counts as a value.", "Its lines under 50 cm⁻¹ aren't counted among the strongest, in the shares or in the efficiencies. They lie close to the laser's own line, and their areas go nearly as the inverse square of an unsure frequency. As calculated, and in percent of the strongest line above 50 cm⁻¹, those areas are 6 at 36 and 28 at 37 cm⁻¹.", "By the unsettled areas, the line of largest area above 50 cm⁻¹, at 297 cm⁻¹ and of symmetry A, has an efficiency of 135594 × 10⁻⁹ per cm and steradian, and 17% of the area of all the transverse lines above 50 cm⁻¹. Together, they have 813579 × 10⁻⁹ per cm and steradian.", "The line at 189 cm⁻¹ is 98% as strong as the strongest, so a small error could make them change places.", "In the vibration at 297 cm⁻¹, with the largest move of an atom taken as 0.1 Å, the first-order changes of length include +0.07 Å for Sn–P (2.55 Å long) and −0.07 Å for Cd–P (2.56 Å long).", "With a least direct gap of only 0.08 eV in r²SCAN+rVV10, the Raman strengths are rough, and in our test a gap of 1.2 eV gave ZnO the wrong strongest line. They grow fast as a gap narrows, so any error in the gap shows in them, and a laser of 2.33 eV that is near the real gap, or above it, gives other strengths, by resonance.", "Polar modes are given at their transverse frequencies, with only the Raman area that is scattered within about 15 cm⁻¹ of those. Their longitudinal and oblique waves scatter at other frequencies, up to 316 cm⁻¹, and are left out of the lines, the total and the shares.", "Spin–orbit coupling, which this spectrum leaves out, closes the crystal's calculated gap, and if it closes the real one these values don't hold.", "The remaining notes are on the crystal's structure and ground state.", "In r²SCAN+rVV10, a gap as narrow as this crystal's is often half the real one, or less."]}, "run_times": {"this_property": ["r²SCAN+rVV10 finite-difference Γ-point phonons with their ground state (8 atoms, 360 k-points): 16 min on 16 vCPUs (AMD EPYC).", "r²SCAN+rVV10 finite-difference Γ-point phonons with their ground state (8 atoms, 147 k-points): 2.6 min on 16 vCPUs (AMD EPYC).", "r²SCAN DFPT permittivity and Born charges with their ground state (8 atoms, 147 k-points, 245-point k-mesh for the density and further k-points of its own for the field's response): 4.5 min on 16 vCPUs (AMD EPYC).", "r²SCAN DFPT Raman tensors and χ⁽²⁾ with their ground state (8 atoms, 4×4×4 k-mesh, 8×8×8 k-mesh for the density and further k-points of its own for the field's response): 59 min on 16 vCPUs (AMD EPYC).", "Together these used 22 vCPU-hours."]}}